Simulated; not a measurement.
{"material": "amorphous SiO₂/largely crystalline HfO₂ with an oxide layer of 50% Tb and 50% W", "family": "dipole layers between amorphous silica and largely crystalline hafnia", "design": {"dopant": "W", "codopant": "Tb", "share": 50}, "added_cations_1e14_per_cm2": {"Tb": 3.63, "W": 3.63}, "method": "Learned potentials made this structure. NEP89 quenched the two films, and PET-MAD relaxed them, and then, with every mass set to 25 u, melted the middle of the stack at 5000 K, held it at 3200 K for 4.5 ps, cooled it to 1400 K in 9 ps and then to 100 K, and relaxed it. r²SCAN in our DFT code at 500 eV (PAW, Γ point, dipole correction) then relaxed it for up to 12 steps, towards 0.12 eV/Å. Atoms tagged 0 stayed where the potentials put them, and those tagged 2 moved as one body. The undoped stacks' and crystalline oxides' values were calculated beforehand in our DFT code, with the same PAW files. A threshold shift is the vacuum step of a blank, which is the same stack with a layer of HfO₂, less this stack's. The learned potential is poor for open 4f shells, so it melted Y in place of Tb, and only the DFT relaxation tells the two apart. There Tb is trivalent, with its 4f electrons held in the core, so their levels are left out of the gap.", "check_against_measurements": "This method missed its check: for six elements, differences between mean shifts were 0.32 V off, where 0.25 was allowed and predicting no change gives 0.44. That supports a large change's direction, and not its size. The other quantities are unchecked. No measured shift was compared for Tb. No measured shift was compared for W.", "limits": "There is no silicon channel, gate metal or fixed charge, and the layer was put at the interface by hand. The potentials have no explicit long-range electrostatics. PET-MAD's energies favour large dipoles more than r²SCAN's do, so it probably exaggerates differences between layers. The slab's free faces can set its gap. The melt's height is fixed by an assumed volume for each oxide, which the added thickness mostly repeats.", "note": "This is one small glass. Its step scatters from glass to glass by 0.6 to 1.2 V, depending on the layer, so only the mean of many is a prediction. A state's shares are as our DFT code divides it among the atoms, and another division would give other shares.", "caution": "Some of these results are doubtful; see the notes after them.", "zero_of_the_shifts": "The blank only adds HfO₂ to HfO₂, which should shift nothing, yet its vacuum step lies 0.26 ± 0.05 V from that of the stack with no layer, for an unknown cause. So the zero of these shifts is unsure by about that much, and those from the blank were mostly more negative than the measured ones. This layer's mean shift is negative from the blank and positive from the stack with no layer, so the calculation doesn't show which way it moves a threshold.", "threshold_shift_of_all_cells_V": {"mean": -0.208, "standard_error": 0.063, "cells": 125, "mean_from_the_stack_with_no_layer": 0.048}, "r2SCAN": {"vacuum_step_hafnia_less_silica_eV": -1.305, "slab_gap_eV": 2.905, "highest_filled_state_shares": {"O": 0.96, "Si": 0.0, "Hf": 0.03, "Tb": 0.01, "W": 0.0}, "lowest_empty_state_shares": {"O": 0.37, "Si": 0.02, "Hf": 0.02, "Tb": 0.0, "W": 0.59}, "threshold_shift_V": 0.015, "largest_force_left_eV_per_angstrom": 0.058, "dopants": {"Tb": {"effective_coordination_number": 6.51, "oxygen_bond_angstrom": 2.309, "share_of_its_oxygens_on_Si": 0.11, "share_of_its_oxygens_on_Hf": 0.86}, "W": {"effective_coordination_number": 4.42, "oxygen_bond_angstrom": 1.834, "share_of_its_oxygens_on_Si": 0.22, "share_of_its_oxygens_on_Hf": 0.56}}, "Si_O_Si_bridges": 45, "oxygens_on_one_Si": 6, "O_O_bonds": 0}, "structure_from_the_learned_potentials": {"cell_angstrom": [10.5, 10.5, 30.0], "elements": "O Si O Si O O O Si Si Si Si O O O O O O O Si O O O O O O O O Si Si O O O Si Si Si Si O O O O O Si O Si Si O O Si O O O Si Si Si O O Si O O O O O O O O O O Si Si O O Si O O O Hf Hf O O O O Hf Hf O O Hf O O O Hf Hf O Hf O O O O O O Hf Hf Hf O Hf Hf O O O O O O O O O Hf Hf Hf O O O O Hf Hf O O O Hf O O Hf O Hf Hf O Hf O O O O Hf O O O O O Tb O O O O O Tb O W W O O O O O O O O Tb Tb O W O W O", "tags": "00011100100010000111001100100010110000110000111000011111110011111011111012211122112222122111112111222211121111111112222122222211112121212212222211111111111111111111111111", "positions_angstrom": [[5.39, 8.342, 5.82], [2.246, 3.444, 5.904], [2.34, 6.485, 7.888], [0.542, 8.939, 11.114], [9.054, 5.382, 10.619], [7.445, 7.489, 12.094], [1.194, 2.421, 5.187], [0.856, 8.887, 6.403], [7.749, 4.596, 10.085], [4.861, 2.137, 6.519], [2.404, 6.354, 6.259], [0.125, 1.775, 7.512], [8.055, 0.42, 10.454], [1.341, 10.381, 5.965], [5.27, 7.155, 8.136], [6.27, 3.005, 6.531], [5.158, 4.375, 8.379], [4.366, 3.089, 10.671], [1.816, 1.277, 11.242], [6.506, 5.492, 10.644], [3.773, 2.955, 5.612], [7.704, 4.504, 8.414], [5.195, 10.392, 17.953], [4.974, 6.408, 12.571], [3.962, 6.274, 5.89], [1.108, 8.76, 8.0], [1.828, 8.179, 10.381], [6.443, 4.4, 7.384], [5.823, 9.786, 6.434], [7.312, 9.922, 5.845], [7.541, 8.424, 9.3], [1.628, 7.661, 5.664], [4.03, 5.789, 13.728], [4.527, 1.926, 11.888], [0.986, 2.712, 8.492], [5.941, 8.342, 8.992], [6.418, 5.698, 6.391], [5.719, 9.681, 8.063], [3.371, 0.867, 11.415], [6.587, 8.963, 15.911], [4.353, 1.982, 8.07], [0.433, 1.247, 6.008], [5.031, 0.62, 5.96], [8.786, 10.09, 6.398], [8.819, 7.689, 12.912], [5.389, 7.976, 10.494], [10.274, 7.934, 12.18], [1.553, 7.498, 8.902], [9.752, 8.802, 6.135], [9.444, 0.815, 5.546], [1.853, 4.984, 5.569], [1.456, 4.185, 12.536], [0.042, 5.224, 10.046], [6.079, 6.842, 11.462], [0.989, 10.42, 11.645], [1.48, 2.572, 12.244], [7.158, 1.745, 10.634], [6.052, 1.375, 11.753], [0.121, 3.906, 9.139], [8.699, 10.322, 8.013], [9.912, 9.192, 10.014], [4.262, 2.317, 13.39], [8.663, 9.101, 13.746], [0.275, 6.557, 9.217], [1.527, 1.794, 9.727], [2.088, 3.343, 7.503], [1.131, 5.064, 11.238], [8.521, 9.715, 9.466], [4.979, 2.949, 9.178], [6.395, 2.145, 9.279], [7.93, 3.163, 10.885], [5.295, 6.881, 6.534], [3.797, 0.456, 20.827], [7.954, 0.676, 24.809], [7.626, 9.426, 22.996], [5.624, 5.79, 20.453], [8.861, 4.075, 17.926], [1.469, 7.696, 21.277], [10.395, 0.681, 24.758], [5.097, 9.433, 22.8], [2.42, 5.024, 16.143], [8.958, 0.822, 18.052], [1.263, 4.176, 23.285], [2.703, 4.175, 24.811], [5.144, 7.681, 24.758], [9.1, 5.926, 24.385], [10.204, 2.453, 18.151], [7.954, 4.176, 24.813], [2.376, 2.426, 22.997], [7.32, 2.414, 20.338], [5.726, 4.847, 16.717], [1.024, 0.519, 21.215], [3.896, 1.525, 18.079], [2.57, 10.333, 18.489], [2.704, 0.675, 24.811], [8.903, 6.376, 13.913], [0.493, 9.207, 19.524], [6.657, 0.707, 21.193], [7.626, 2.428, 22.998], [3.848, 5.926, 24.386], [3.849, 9.425, 24.385], [6.513, 4.178, 23.286], [2.778, 1.254, 16.316], [9.801, 5.743, 20.654], [9.576, 9.632, 20.775], [2.376, 9.426, 22.996], [2.628, 2.466, 19.417], [3.728, 8.008, 20.272], [7.606, 2.43, 18.3], [8.792, 5.875, 18.719], [9.02, 3.835, 20.19], [6.011, 5.16, 18.633], [6.535, 4.153, 21.19], [1.103, 4.484, 21.138], [3.948, 2.525, 20.922], [1.262, 0.676, 23.285], [9.1, 2.427, 24.386], [10.395, 4.182, 24.755], [10.349, 2.433, 22.801], [0.673, 6.192, 19.275], [7.954, 7.676, 24.81], [1.264, 7.676, 23.283], [9.099, 9.426, 24.385], [2.704, 7.675, 24.809], [10.348, 9.436, 22.799], [10.347, 5.935, 22.8], [2.318, 9.541, 20.42], [9.068, 1.162, 20.225], [6.094, 8.002, 18.578], [2.419, 6.222, 20.264], [2.376, 5.925, 22.996], [1.881, 9.963, 16.631], [6.513, 7.676, 23.285], [9.185, 7.654, 20.735], [6.513, 0.676, 23.284], [7.667, 4.735, 16.235], [7.626, 5.926, 22.999], [10.395, 7.681, 24.756], [3.858, 4.774, 20.674], [3.849, 2.425, 24.387], [5.098, 2.432, 22.802], [5.144, 4.18, 24.758], [5.144, 0.678, 24.757], [5.097, 5.935, 22.801], [6.369, 7.515, 21.192], [5.591, 9.391, 20.382], [10.114, 4.441, 16.286], [8.423, 9.591, 18.978], [9.176, 8.102, 16.14], [8.436, 0.55, 16.005], [1.343, 7.738, 16.741], [0.428, 2.493, 20.276], [3.084, 6.383, 18.304], [9.263, 4.706, 14.711], [2.844, 6.703, 16.516], [8.428, 3.366, 14.088], [10.427, 10.128, 17.202], [4.903, 6.758, 16.575], [3.58, 8.805, 16.422], [4.865, 4.823, 14.75], [2.873, 4.692, 13.171], [5.3, 2.329, 19.562], [4.65, 3.101, 16.892], [3.35, 3.101, 15.09], [9.818, 7.796, 18.248], [0.34, 4.462, 13.7], [9.407, 9.662, 15.358], [3.227, 6.91, 14.566], [5.392, 8.697, 17.103], [0.606, 9.965, 14.835]]}, "structure_after_r2SCAN": {"cell_angstrom": [10.5, 10.5, 30.0], "elements": "O Si O Si O O O Si Si Si Si O O O O O O O Si O O O O O O O O Si Si O O O Si Si Si Si O O O O O Si O Si Si O O Si O O O Si Si Si O O Si O O O O O O O O O O Si Si O O Si O O O Hf Hf O O O O Hf Hf O O Hf O O O Hf Hf O Hf O O O O O O Hf Hf Hf O Hf Hf O O O O O O O O O Hf Hf Hf O O O O Hf Hf O O O Hf O O Hf O Hf Hf O Hf O O O O Hf O O O O O Tb O O O O O Tb O W W O O O O O O O O Tb Tb O W O W O", "tags": "00011100100010000111001100100010110000110000111000011111110011111011111012211122112222122111112111222211121111111112222122222211112121212212222211111111111111111111111111", "positions_angstrom": [[5.39, 8.342, 5.82], [2.246, 3.444, 5.904], [2.34, 6.485, 7.888], [0.6, 8.974, 11.086], [9.138, 5.343, 10.66], [7.57, 7.615, 12.054], [1.194, 2.421, 5.187], [0.856, 8.887, 6.403], [7.815, 4.61, 10.079], [4.861, 2.137, 6.519], [2.404, 6.354, 6.259], [0.125, 1.775, 7.512], [8.072, 0.409, 10.44], [1.341, 10.381, 5.965], [5.27, 7.155, 8.136], [6.27, 3.005, 6.531], [5.158, 4.375, 8.379], [4.411, 3.09, 10.672], [1.881, 1.302, 11.212], [6.616, 5.574, 10.612], [3.773, 2.955, 5.612], [7.704, 4.504, 8.414], [5.587, 10.34, 17.878], [5.168, 6.46, 12.573], [3.962, 6.274, 5.89], [1.108, 8.76, 8.0], [1.873, 8.2, 10.351], [6.443, 4.4, 7.384], [5.823, 9.786, 6.434], [7.312, 9.922, 5.845], [7.555, 8.408, 9.263], [1.628, 7.661, 5.664], [4.235, 5.776, 13.683], [4.57, 1.916, 11.879], [0.986, 2.712, 8.492], [5.941, 8.342, 8.992], [6.418, 5.698, 6.391], [5.719, 9.681, 8.063], [3.426, 0.857, 11.376], [6.97, 8.916, 15.893], [4.353, 1.982, 8.07], [0.433, 1.247, 6.008], [5.031, 0.62, 5.96], [8.786, 10.09, 6.398], [8.937, 7.767, 12.901], [5.433, 8.021, 10.508], [10.391, 7.955, 12.165], [1.553, 7.498, 8.902], [9.752, 8.802, 6.135], [9.444, 0.815, 5.546], [1.853, 4.984, 5.569], [1.647, 4.24, 12.448], [0.112, 5.225, 10.044], [6.219, 6.919, 11.442], [1.03, 10.46, 11.608], [1.601, 2.622, 12.188], [7.182, 1.74, 10.61], [6.09, 1.368, 11.739], [0.121, 3.906, 9.139], [8.699, 10.322, 8.013], [9.928, 9.188, 10.02], [4.295, 2.299, 13.378], [8.856, 9.181, 13.746], [0.269, 6.57, 9.212], [1.569, 1.798, 9.7], [2.088, 3.343, 7.503], [1.316, 5.085, 11.121], [8.535, 9.699, 9.46], [5.0, 2.941, 9.173], [6.407, 2.122, 9.255], [7.934, 3.166, 10.856], [5.295, 6.881, 6.534], [4.341, 0.688, 20.276], [8.486, 1.034, 24.631], [8.158, 9.784, 22.818], [6.157, 6.196, 20.158], [9.255, 4.275, 17.776], [1.903, 8.035, 21.112], [10.927, 1.039, 24.58], [5.629, 9.79, 22.621], [2.694, 5.082, 16.215], [9.443, 1.007, 18.025], [1.796, 4.534, 23.106], [3.235, 4.532, 24.633], [5.676, 8.038, 24.58], [9.632, 6.284, 24.206], [10.649, 2.656, 18.006], [8.486, 4.534, 24.635], [2.909, 2.784, 22.819], [7.788, 2.726, 20.223], [6.06, 4.831, 16.618], [1.852, 1.031, 21.099], [4.284, 1.507, 18.143], [2.86, 10.362, 18.353], [3.236, 1.033, 24.632], [9.003, 6.441, 13.861], [0.682, 9.732, 19.664], [7.223, 0.947, 21.039], [8.158, 2.785, 22.819], [4.38, 6.283, 24.208], [4.381, 9.782, 24.206], [7.046, 4.535, 23.108], [3.174, 1.276, 16.305], [10.288, 5.965, 20.505], [9.583, 9.834, 20.77], [2.908, 9.784, 22.818], [3.105, 2.776, 19.253], [4.193, 8.232, 20.193], [8.07, 2.594, 18.198], [9.32, 6.085, 18.543], [9.499, 4.085, 20.043], [6.594, 5.214, 18.455], [7.055, 4.548, 21.008], [1.63, 4.786, 20.981], [4.405, 3.017, 20.737], [1.795, 1.034, 23.107], [9.632, 2.784, 24.208], [10.927, 4.539, 24.577], [10.881, 2.791, 22.622], [1.166, 6.543, 19.202], [8.487, 8.034, 24.632], [1.796, 8.034, 23.104], [9.631, 9.784, 24.207], [3.236, 8.032, 24.631], [10.88, 9.793, 22.621], [10.879, 6.293, 22.621], [2.674, 9.847, 20.316], [9.558, 1.422, 20.141], [6.385, 7.864, 18.532], [2.92, 6.535, 20.196], [2.908, 6.282, 22.818], [2.253, 10.018, 16.469], [7.045, 8.034, 23.107], [9.588, 7.842, 20.583], [7.045, 1.033, 23.106], [7.99, 4.797, 16.064], [8.158, 6.283, 22.82], [10.927, 8.039, 24.577], [4.411, 5.081, 20.515], [4.381, 2.783, 24.208], [5.631, 2.79, 22.624], [5.676, 4.538, 24.579], [5.677, 1.035, 24.579], [5.629, 6.292, 22.623], [6.934, 7.855, 21.037], [6.048, 9.68, 20.147], [10.422, 4.465, 16.092], [8.608, 9.828, 18.942], [9.544, 8.191, 16.119], [8.805, 0.641, 16.006], [1.71, 7.83, 16.713], [0.927, 2.759, 20.116], [3.586, 6.552, 18.248], [9.447, 4.753, 14.585], [3.178, 6.761, 16.471], [8.678, 3.394, 13.918], [10.812, 10.198, 17.146], [5.25, 6.748, 16.44], [3.969, 8.846, 16.318], [5.084, 4.807, 14.68], [3.066, 4.74, 13.087], [5.789, 2.61, 19.489], [5.016, 3.112, 16.859], [3.556, 3.132, 15.159], [10.275, 8.091, 18.245], [0.527, 4.606, 13.561], [9.711, 9.739, 15.309], [3.458, 6.914, 14.538], [5.74, 8.642, 17.037], [0.914, 10.02, 14.749]]}, "notes_on_the_results": {"known_limit": "Where our DFT code holds a lanthanide's 4f shell in the core, it uses pslibrary's PAW files with an added f projector. That projector was set by agreement with VASP, so a repeat in VASP isn't wholly independent. "}, "run_times": ["melt and quench of 2 cells with the learned potential PET-MAD, 64 runs (170 atoms): 2,822 to 5,839 s each on 4 vCPUs (AMD EPYC, Intel Xeon).", "r²SCAN relaxation in our DFT code, 128 runs (170 atoms): 163 to 1,241 s each on 16 vCPUs (AMD EPYC, Intel Xeon).", "HSE06 single point in our DFT code, 3 runs (170 atoms): 606 to 1,069 s each on 16 vCPUs (AMD EPYC, Intel Xeon)."]}